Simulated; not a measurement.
{"formula": "PdSb2", "space_group": "Pa-3", "property": "plasma frequency and Fermi velocity", "method": {"name": "r²SCAN", "program": "The DFT code and BoltzTraP2 26.3.1", "known_error": "In our tests on 28 metals, its plasma frequencies missed the measured ones by 13% in the median and were mostly too high, most of all in the magnets Fe and FeSn, at 1.7 and 2.6 times the measured."}, "notes": ["BoltzTraP2 interpolated the bands from 295 irreducible k-points. The sums over the Fermi surface are at 300 K, without spin–orbit coupling. The plasma frequency is Drude's, unscreened. All electrons are taken to have one mean free path λ, which isn't calculated. Correlations that make electrons heavier are left out."], "structure": {"cell": {"a": 6.525}, "sites": [["Pd", "4a", 0, 0, 0], ["Sb", "8c", 0.3741, 0.3741, 0.3741]], "relaxed_in": "r²SCAN", "starting_structure": "a measured one from the Crystallography Open Database"}, "values": {"plasma_frequency_eV": 2.88, "rms_fermi_velocity_1e5_m_per_s": 4.97, "resistivity_times_mean_free_path_1e-16_ohm_m2": 31.0}, "ground_state": {"method": "r²SCAN", "program": "dft", "energy_above_hull_meV_per_atom": 0, "magnetic_order": "none"}, "run_times": {"this_property": ["r²SCAN single point with band energies (12 atoms, 250 k-points, bands at 22 k-points): 18 s on 4 vCPUs (AMD EPYC).", "r²SCAN single point with band energies, 6 runs (12 atoms, 250 k-points): from 12 s (bands at 48 k-points) to 21 s (bands at 295 k-points) on 16 vCPUs (AMD EPYC), summing to 96 s.", "BoltzTraP2, band interpolation and Boltzmann transport, 4 runs (12 atoms, 8 bands): from 4 s (121 irreducible k-points) to 6 s (295 irreducible k-points) on 4 vCPUs (AMD EPYC), summing to 22 s.", "Together these used 28 vCPU-minutes."]}}